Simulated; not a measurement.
{"formula": "ZrTi2C3", "space_group": "P-3m1", "property": "relaxed structure and formation energy", "method": {"name": "r²SCAN", "program": "dft", "known_error": "On alloys and other crystals with few anions or none in our tests, it missed measured formation enthalpies by 0.05 eV per atom and volumes by 1.5% on average. Its competing phases and elements may have used any of our builds. Put on one zero, their energies agreed within 0.13 meV per atom in nine of ten, but about one magnetic run in fifty ended in another state."}, "notes": ["A learned potential took the relaxation's first steps, and DFT finished it. No distortion of lower symmetry was looked for, except any that an order of spins or orbitals brings, so the crystal may be unstable against one.", "The hull is built from a list of measured and predicted phases of these elements, in the same method. Most of those were relaxed by a learned potential and then loosely by DFT, which in a few left the potential's cell as it was.", "In our tests the cohesive energies of 22 transition metals missed by 0.4 eV per atom on average, and a compound carries its elements' errors in proportion.", "The states at the Fermi level are averaged over about 0.1 eV.", "A label such as C1 counts that element's sites, in the structure's order.", "Our list of phases has no other structure of this formula, so none was compared."], "values": {"formation_energy_eV_per_atom": -0.927, "energy_above_hull_meV_per_atom": 61, "cohesive_energy_eV_per_atom": 7.24, "band_gap_eV": 0.0, "states_at_fermi_level_per_eV_per_atom": 0.13, "unenhanced_sommerfeld_coefficient_mJ_per_K2_per_mol_of_atoms": 0.32, "density_g_per_cm3": 5.55, "volume_Å3_per_atom": 11.13, "magnetic_order": "none", "dimensions_of_bonding": 3, "is_polar": false, "nearest_neighbours_Å": {"Ti–C": 2.2, "Zr–C": 2.3}, "neighbours": {"Zr": "6 C at 2.30 Å, 6 Zr at 3.16 Å and 6 Ti at 3.20 Å [ZrC₆ octahedron, angles 87 to 93°]", "Ti": "6 C at 2.20 Å, 9 Ti (3 at 3.06 and 6 at 3.16 Å) and 3 Zr at 3.20 Å [TiC₆ octahedron]", "C1": "6 Ti at 2.20 Å", "C2": "3 Ti at 2.20 Å and 3 Zr at 2.30 Å"}, "lowest_mixture_of_other_formulas": [{"formula": "TiC", "space_group": "Fm-3m", "share_of_atoms": 0.667, "formation_energy_eV_per_atom": -0.98, "structure_is_from": "the Materials Project"}, {"formula": "ZrC", "space_group": "Fm-3m", "share_of_atoms": 0.333, "formation_energy_eV_per_atom": -1.003, "structure_is_from": "the Materials Project"}], "energy_above_that_mixture_meV_per_atom": 61}, "structure": {"cell": {"a": 3.162, "c": 7.71}, "sites": [["Zr", "1a", 0, 0, 0], ["Ti", "2d", "1/3", "2/3", 0.3407], ["C", "1b", 0, 0, 0.5], ["C", "2d", "1/3", "2/3", 0.8186]], "relaxed_in": "r²SCAN", "before_relaxation": {"source": "a calculated one from the Open Quantum Materials Database", "space_group": "P-3m1", "cell": {"a": 3.166, "c": 7.702}, "sites": [["Zr", "1a", 0, 0, 0], ["Ti", "2d", "1/3", "2/3", 0.341], ["C", "1b", 0, 0, 0.5], ["C", "2d", "1/3", "2/3", 0.8175]]}}, "notes_on_the_results": {"notes": ["Through its 6 C, Zr shares edges with 6 Zr and 6 Ti, and corners with 6 Ti. Through its 6 C, Ti shares edges with 3 Zr and 9 Ti, and corners with 3 Zr and 3 Ti (Ti–C–Ti 180°).", "The formation energy is relative to ω-Zr (lower in r²SCAN than its usual form), ω-Ti (lower in r²SCAN than its usual form) and graphite.", "No lower state came from starting with parallel spins.", "Its electrons could fill whole bands, but these overlap the next by at least 1.35 eV."]}, "run_times": {"relaxation_and_ground_state": ["The learned potential PET-MAD, first guess at the structure, which DFT may not use (6 atoms): 12 s on 4 vCPUs (Intel Xeon).", "r²SCAN single point, 5 runs (6 atoms): from 3 s (144 k-points, spin-polarised) to 13 s (1,701 k-points) on 4 vCPUs, summing to 37 s.", "r²SCAN relaxation (6 atoms, 576 k-points, 6 steps): 7 s on 4 vCPUs (Intel Xeon 6975P-C).", "r²SCAN single point with band energies (6 atoms, 735 k-points, bands at 323 k-points): 9 s on 4 vCPUs (Intel Xeon 6975P-C).", "Together these used 4.3 vCPU-minutes."]}}